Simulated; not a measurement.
{"formula": "In2(CN2)3", "space_group": "R-3c", "property": "point defect", "of": {"defect": "interstitial N"}, "method": {"name": "r²SCAN supercell at one k-point, searched from several starting structures in PBEsol, relaxed in VASP, given its energies by single points in our DFT code, corrected for its size, and set against HSE06's band edges", "program": "VASP 6.6.1 for the supercells' structures, with our DFT code for their energies, our DFT code for the band edges and the permittivity, and pydefect 0.10.1 for the correction", "known_error": "This sort of defect wasn't checked systematically, but donors' levels deeper than 0.1 eV were 0.4 eV from measured ones on average, and anion vacancies' 0.6 eV; formation energies were 0.5 eV off for Schottky and Frenkel pairs, nearly all in halides, and a like calculation of neutral oxygen vacancies was 0.8 eV off. All those tests but the oxygen vacancies' had VASP's energies for the supercells, and not our DFT code's. The cells weren't relaxed again in our DFT code, which would usually change the energies only slightly. A capture's relaxation and emission peak are more sensitive to that."}, "notes": ["Charges from +3 to −3 were calculated, in a supercell of 66 atoms whose images lie 10.3 Å apart. There, at one mean-value k-point, away from Γ, VASP relaxed 23 defect structures with PBEsol, and then, with r²SCAN, the best at each charge that the defect held. A relaxation stops, often at its first step in the second functional, once it is predicted to gain under 4 meV more in the first or 8 meV in the second, and that gain is counted. One that runs out of steps may have up to 50 meV left. The size correction (after Kumagai and Oba) uses a static permittivity of 6.3 to 14.2 by axis.", "The remaining notes are on the crystal's structure and ground state.", "The gap in r²SCAN is typically 20 to 30% too narrow, by our tests."], "caution": "Some of these results are doubtful; see the notes after them.", "structure": {"cell": {"a": 6.094, "c": 28.914}, "sites": [["In", "12c", 0, 0, 0.1638], ["C", "18e", 0.303, 0, 0.25], ["N", "36f", 0.0047, 0.3987, 0.9574]], "relaxed_in": "r²SCAN", "starting_structure": "a calculated one from the Alexandria database"}, "values": {"host_band_gap_eV": 3.37, "stable_charges": [3, 2, 1, 0, -1, -3], "further_charges_may_be_stable": true, "transition_levels": [{"charges": "+3/+2", "above_valence_band_eV": 0.42, "below_conduction_band_eV": 2.95}, {"charges": "+2/+1", "above_valence_band_eV": 0.8, "below_conduction_band_eV": 2.57}, {"charges": "+1/0", "above_valence_band_eV": 0.98, "below_conduction_band_eV": 2.39}, {"charges": "0/-1", "above_valence_band_eV": 2.1, "below_conduction_band_eV": 1.27}, {"charges": "-1/-3", "above_valence_band_eV": 3.11, "below_conduction_band_eV": 0.25}], "formation_energy_with_fermi_level_at_valence_band_top_eV": {"+3": 1.42, "+2": 1.84, "+1": 2.63, "0": 3.61, "-1": 5.71, "-3": 11.93}, "formation_energy_with_fermi_level_in_mid_gap_eV": 3.61, "growth_for_these_energies": {"chemical_potentials_from_elements_at_0_K_eV": {"N": -0.02}, "in_equilibrium_with": ["elemental C", "solid InN from the Materials Project"]}, "unpaired_electrons": {"+3": 0, "+2": 1, "+1": 0, "0": 1, "-1": 0, "-3": 0}, "capture_of_a_carrier": {"charge_before": -1, "captures": "hole", "zero_phonon_line_eV": 2.1, "relaxation_energy_eV": 0.94, "mean_phonon_energy_meV": 95, "huang_rhys_factor": 9.9, "classical_barrier_to_nonradiative_capture_eV": 0.35, "emission_peak_if_radiative_eV": 1.15, "emission_width_at_300_K_eV": 0.72}}, "ground_state": {"method": "r²SCAN", "program": "our DFT code", "energy_above_hull_meV_per_atom": 0, "magnetic_order": "none"}, "notes_on_the_results": {"notes": ["Aligned by the mean electrostatic potential, HSE06's valence-band top lies 0.48 eV below r²SCAN's, and its conduction-band bottom 0.25 eV above r²SCAN's, whose gap is 2.64 eV with the supercell's settings. Unless it is said below, a deep level stays put while those edges move, so its depth changes by that edge's shift.", "The formation energies and levels are from single points in our DFT code with r²SCAN, at the same k-point, on the structures that VASP relaxed: the perfect cell's and the defect's at charges of +3, +2, +1, 0, −1, −2 and −3, and also as the trapped hole distorts it. The elements' energies are our DFT code's too, as the chemical potentials are. The structures, the spins, the orbitals that decide which states count and the relaxation that follows a capture are VASP's. So are r²SCAN's own gap and band edges above, and the energy by which the perfect crystal traps a carrier, which therefore compares only roughly with the energies here.", "The level (−1/−3) takes more than one electron at once, but there the charge −2 lies 0.05 eV higher with its hole self-trapped (and its self-interaction taken out), so near that a negative U isn't shown.", "At a charge of −3, it has 2 C at 1.35 to 1.39 Å, and 2 C atoms have moved 0.5 to 0.7 Å towards it. At a charge of −1, it has 1 C at 1.29 Å. At a charge of 0, with one unpaired electron and 58% of the atoms' spin on one N, it has 1 C at 1.36 Å and 1 N at 1.47 Å. At a charge of +1, it has 1 C at 1.17 Å, and one N atom has moved 1.3 Å off its site. At a charge of +2, with one unpaired electron and 68% of the atoms' spin on one N, it has 2 N at 1.38 to 1.43 Å, and 2 N atoms have moved 0.7 to 0.9 Å towards it.", "By these energies the crystal can't form from N₂ at 1000 K and 1 bar (−1.03 eV for N), so the growth that needs the least of that gas is taken, whether or not it is the best. From its element at 0 K, whatever else that would form, it costs 0.02 eV less.", "At a charge of −1 the defect can capture a hole from the valence-band top, which frees 2.10 eV. The atoms then move, by 2.4 amu^½ Å in mass-weighted distance, and give 0.94 eV to phonons, so the emission peaks at 1.15 eV. Of that relaxation, 0.28 eV is the correction for the cell's size, mostly for the ions' polarisation beyond it. The motion and its forces are only those within the cell. By the forces that set off that motion, the phonons' mean energy is 95 meV, and so the Huang–Rhys factor is 9.9. That makes the band 0.71 eV wide at half its height in the cold, and 0.72 eV at 300 K. The two states' parabolas cross 0.35 eV up, which is the classical barrier to capture without light. Any error in HSE06's gap passes into these energies. Stiff modes rule the phonons' mean energy, so the Huang–Rhys factor is a lower bound. The hole is taken from its band's edge, though by this method it first traps itself in this crystal, by 0.27 eV, which would lower the zero-phonon line by as much. In our tests in GaN, this method's emission peaks were 0.15 to 0.9 eV too low.", "That near the conduction-band bottom, and at so high a charge, (−1/−3) may not lie in the gap at all, given the error of the correction for the cell's size. The search stops at a charge of +3, though the defect has more electrons to lose. So a level may be missing, and the formation energy too high where the Fermi level is low.", "With the Fermi level at the valence-band top, the formation energy is 8.88 eV at a charge of −2. By these runs that charge is never stable.", "The size correction reaches 1.8 eV, so the energy at a charge of +3 is less sure. The level (+3/+2) lies inside r²SCAN's own valence band, and would leave the gap if it moved with that edge to HSE06's. By this method, the last hole at a charge of +3 is bound hardly more deeply, if at all, than one that traps itself in the perfect crystal, which gains 0.27 eV with its self-interaction avoided. So it may belong or pass to the host, and that charge may not be stable. The charge +1 is stable by only 0.09 eV, which is within this method's error, so it may not be stable at all. Its structure at a charge of +3 isn't described here, and may differ by bonds that are broken or made. Each charge's spin was chosen at a k-point that splits degenerate levels, and in PBEsol unless another came close there, so a higher one may be the true one. Only its likeliest places were calculated, so a lower one may have been missed. Only the nearest neighbours are listed, so longer bonds may be left out. HSE06 often makes so wide a gap too narrow, by a few tenths of an eV or, in the widest, by over 2 eV, so levels may lie further from one edge or both than is given, and one just inside the true gap may be missed. The edges' error also passes into the formation energies of charged states, and of those with a shallow or localised carrier."]}, "run_times": {"this_property": ["Our DFT code, r²SCAN single point (22 atoms, 32 k-points): 6 s on 4 vCPUs (Intel Xeon Platinum 8375C).", "Our DFT code, HSE06 single point with band energies (22 atoms, 32 k-points, bands at 1 k-point): 28 s on 16 vCPUs (AMD EPYC).", "Our DFT code, r²SCAN single point with band energies (22 atoms, 64 k-points, bands at 4 k-points): 2 s on one H100 GPU.", "Our DFT code, r²SCAN DFPT Γ-point phonons, permittivity and Born charges with their ground state (22 atoms, 49 k-points, further k-points of its own for the field's response): 2.1 min on 4 vCPUs (AMD EPYC).", "pydefect, finite-size charge corrections, 36 runs: 2 to 7 s each on 4 vCPUs, summing to 93 s.", "Our DFT code, r²SCAN single point, 9 runs (1 k-point): from 17 s (67 atoms, charged cell) to 38 s (67 atoms, spin-polarised) on 4 vCPUs (Intel Xeon), summing to 3.6 min.", "Our DFT code, r²SCAN single point with band energies (22 atoms, 64 k-points, bands at 13 k-points): 15 s on 4 vCPUs (Intel Xeon).", "Its runs, timed or not, include those on the perfect crystal, and any on an element, but not those behind its hull of competing phases."]}}